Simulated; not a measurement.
{"formula": "CrPt3", "space_group": "Pm-3m", "property": "surface energy and work function", "of": {"face": "(1 0 0)", "terminations": ["CrPt, with 2 Pt at 1.95 Å and CrPt at 3.89 Å beneath it as cut", "2 Pt, with CrPt at 1.97 Å beneath it as cut"]}, "method": {"name": "r²SCAN on a slab", "program": "dft", "known_error": "In our r²SCAN tests on four faces of Fe and Ni, work functions were 0.25 to 1.0 eV too low, and Fe's mean surface energy matched measurement; other magnets' are untested."}, "notes": ["The slab was started in the crystal's magnetic order, and no other was tried at the face.", "The surface stress is rough: in our test on one face of a metal, it went from 0.8 to 1.9 N/m with the mesh and the thickness.", "The moments are sizes, for each element's outermost atoms, however deep those lie. Each is within a sphere whose radius is about 0.4 of its atom's shortest bond, so a change in that bond at the face changes the value by that alone.", "The cut breaks 26.4 Cr–Pt (2.79 Å) and 26.4 Pt–Pt (2.75 Å) bonds per nm², for the two new faces together.", "The slab's two sides differ, so its energy and stress are their means, and any pair of numbers is in the order of the terminations.", "The slab is bare and stoichiometric. A learned potential (PET-OMat) chose its cut and starting positions, from which r²SCAN relaxed it, with its middle held. A reconstruction may have been missed, and no other thickness was tried.", "The values leave out spin–orbit coupling.", "The remaining notes are on the crystal's structure and ground state.", "A non-collinear magnetic order, of which none was calculated, may be lower.", "r²SCAN can give a metal moments that are too large, or that the real one lacks, and can choose the wrong order."], "caution": "The crystal's structure or ground state is in some doubt; see the notes after the results.", "values": {"mean_surface_energy_J_per_m2": 2.23, "work_function_eV": [5.01, 5.37], "mean_tensile_surface_stress_averaged_over_directions_N_per_m": 1.8, "outer_atoms_move_out_from_slab_middle_A": [{"Pt": -0.05, "Cr": 0.02}, {"Pt": -0.1}], "moment_within_spheres_of_topmost_atoms_μB": [{"Cr": 3.52}, {"Cr": 3.03}], "their_moment_within_spheres_in_the_crystal_μB": [{"Cr": 3.14}, {"Cr": 3.14}]}, "structure": {"cell": {"a": 3.9}, "sites": [["Cr", "1a", 0, 0, 0], ["Pt", "3c", 0, 0.5, 0.5]], "relaxed_in": "r²SCAN", "starting_structure": "a measured one from the Crystallography Open Database", "slab": {"atoms": 16, "thickness_A": 15.7, "surface_cell": {"a": 3.89, "b": 3.89, "gamma": 90.0}}}, "ground_state": {"method": "r²SCAN", "program": "dft", "energy_above_hull_meV_per_atom": 0, "magnetic_order": "antiferromagnetic", "kind_of_order_is_decided_in_this_method": false}, "notes_on_the_results": {"notes": ["Another cut of this face gives 2.22 J/m², as the mean of its two sides.", "The remaining notes are on the crystal's structure and ground state.", "Learned potentials relaxed some other structures of this formula and put them higher, and DFT didn't calculate them, so one may still be lower.", "The magnetic order is undecided, since the lowest states are too close to rank with confidence.", "In its magnetic order, a distortion strains the crystal by up to 0.5% and shifts atoms by up to 0.04 Å, which is averaged out in the structure that is given."]}, "run_times": {"this_property": ["The learned potential PET-OMat, first guess at the structure, which DFT may not use (16 atoms): 10 s on 4 vCPUs (Intel Xeon).", "The learned potential PET-OMat, screening and relaxations of candidate slabs, 3 runs (at most 96 atoms): from 24 s (1 face) to 45 s (5 faces) on 16 vCPUs, summing to 97 s.", "r²SCAN relaxation in a fixed cell, 4 runs (spin-polarised, cell with vacuum, 4 steps): from 77 s (16 atoms, 100 k-points) to 83 min (80 atoms, 14 k-points) on 16 vCPUs (AMD EPYC), summing to 1.9 h.", "r²SCAN single point, 2 runs (spin-polarised, cell with vacuum): 11 min (64 atoms, 40 k-points) and 20 min (80 atoms, 30 k-points) on 32 vCPUs (AMD EPYC).", "r²SCAN single point, 5 runs (16 atoms, spin-polarised): from 46 s (196 k-points, cell with vacuum) to 19 min (870 k-points) on 16 vCPUs, summing to 27 min.", "Together these used 55 vCPU-hours.", "These runs were for 4 cuts of its faces together."]}}